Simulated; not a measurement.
{"formula": "Sr4Mg3Ag", "space_group": "P4/mmm", "property": "plasma frequency and Fermi velocity", "method": {"name": "r²SCAN", "program": "The DFT code and BoltzTraP2 26.3.1", "known_error": "In our tests on 28 metals, its plasma frequencies missed the measured ones by 13% in the median and were mostly too high, most of all in the magnets Fe and FeSn, at 1.7 and 2.6 times the measured."}, "notes": ["BoltzTraP2 interpolated the bands from 3312 irreducible k-points. The sums over the Fermi surface are at 300 K, without spin–orbit coupling. The plasma frequency is Drude's, unscreened. All electrons are taken to have one mean free path λ, which isn't calculated. Correlations that make electrons heavier are left out."], "structure": {"cell": {"a": 4.068, "c": 16.862}, "sites": [["Sr", "2g", 0, 0, 0.1295], ["Sr", "2g", 0, 0, 0.3889], ["Mg", "1c", 0.5, 0.5, 0], ["Mg", "2h", 0.5, 0.5, 0.2575], ["Ag", "1d", 0.5, 0.5, 0.5]], "relaxed_in": "r²SCAN", "starting_structure": "a calculated one from the Alexandria database"}, "values": {"plasma_frequency_eV": 4.23, "rms_fermi_velocity_1e5_m_per_s": 5.27, "resistivity_times_mean_free_path_1e-16_ohm_m2": 16.8, "lowest_plasma_frequency_eV": 3.98, "highest_plasma_frequency_eV": 4.35, "resistivity_times_mean_free_path_along_best_axis_1e-16_ohm_m2": 15.8, "resistivity_times_mean_free_path_along_worst_axis_1e-16_ohm_m2": 19.4}, "ground_state": {"method": "r²SCAN", "program": "dft", "energy_above_hull_meV_per_atom": 56, "magnetic_order": "none"}, "notes_on_the_results": {"notes": ["The plasma frequency is 4.35 eV in the ab plane and 3.98 along c, with a root mean square of 4.23. On their own k-mesh, these sums have 0.86 states per eV and atom at the Fermi level.", "The resistivity times λ is 15.8 × 10⁻¹⁶ Ω m² in the ab plane and 19.4 along c, with a harmonic mean of 16.8."]}, "run_times": {"this_property": ["r²SCAN single point with band energies (8 atoms, 196 k-points, bands at 40 k-points): 19 s on 4 vCPUs (AMD EPYC).", "r²SCAN single point with band energies, 11 runs (8 atoms, 196 k-points): from 9 s (bands at 207 k-points) to 45 s (bands at 1,656 k-points) on 16 vCPUs (AMD EPYC), summing to 3.4 min.", "BoltzTraP2, band interpolation and Boltzmann transport, 5 runs (8 atoms, 9 bands): from 5 s (40 irreducible k-points) to 15 s (1,296 irreducible k-points) on 4 vCPUs (AMD EPYC), summing to 42 s.", "BoltzTraP2, band interpolation and Boltzmann transport (8 atoms, 8 bands, 3,312 irreducible k-points): 72 s on 32 vCPUs (AMD EPYC).", "Together these used 97 vCPU-minutes."]}}